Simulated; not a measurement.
{"series": "Capture at the (-1/-2) level of Cr on a cation's site, in several hosts", "what_changes": "the host", "about": "These values are gathered from the members' own records, and the series may have further members that aren't given here. A pair of members is compared in the methods that have both. The methods disagree on it if two put it in opposite orders, each by more than any stated margin, and it's otherwise too close to tell if one is within that margin. Signs are counted likewise. A percentage is null where the mean size is within the margin. Agreement between methods doesn't show that they're right.", "quantities": [{"quantity": "the level above the valence band, in eV", "methods_and_checks": ["DFT, in supercells of 120 to 224 sites, with the screened hybrid HSE06, r²SCAN with 1/ε∞ of exact exchange (DD-r²SCAN), the middle-range hybrid HISS and plain r²SCAN. Each has its own band edges and its own curves, along the line between the two charges' minima. A small v is a vacancy. HSE06's levels passed their lab check, missing 55 measured ones, mostly in Si, Ge and GaN, by 0.13 eV on average (10% of the gap), while HISS's and r²SCAN's failed it. HSE06's differences within a host missed by 0.14 eV, nearly their own mean size, its only three in oxides were about 0.4 eV too shallow, and no gate oxide or silicon nitride was checked."], "members": [{"member": "Cr_Ga in zinc-blende GaP", "HSE06": 1.95, "DD-r²SCAN": 1.94, "HISS": 2.29, "r²SCAN": 1.61}, {"member": "Cr_Zr in monoclinic ZrO₂", "note": "Its own record has further notes.", "HSE06": 4.37, "DD-r²SCAN": 4.83, "HISS": 4.8, "r²SCAN": 3.97}, {"member": "Cr_Al in wurtzite AlN", "HSE06": 5.08, "DD-r²SCAN": 5.68, "HISS": 5.71, "r²SCAN": 4.46}, {"member": "Cr_Hf in Hf₀.₅Zr₀.₅O₂ in hafnia's polar orthorhombic form, with Hf and Zr in alternate (001) planes", "HSE06": 4.21, "DD-r²SCAN": 4.62, "HISS": 4.62, "r²SCAN": 3.75}, {"member": "Cr_Hf in monoclinic HfO₂", "note": "Its own record has further notes.", "HSE06": 4.56, "DD-r²SCAN": 5.04, "HISS": 4.99, "r²SCAN": 4.09}, {"member": "Cr_Si in β-Si₃N₄", "HSE06": 4.15, "DD-r²SCAN": 4.65, "HISS": 4.49, "r²SCAN": 3.76}, {"member": "Cr_B in cubic BN", "note": "Its own record has further notes.", "HSE06": 5.68, "DD-r²SCAN": 6.18, "HISS": 6.36, "r²SCAN": 4.99}, {"member": "Cr_Si in orthorhombic Si₂N₂O", "HSE06": 5.07, "DD-r²SCAN": 5.86, "HISS": 5.45, "r²SCAN": 4.64}, {"member": "Cr_Si in α-quartz SiO₂", "note": "Its own record has further notes. It's outside the gap in r²SCAN.", "HSE06": 7.28, "DD-r²SCAN": 8.88, "HISS": 7.85, "r²SCAN": 6.65}, {"member": "Cr_Al in α-Al₂O₃", "HSE06": 7.77, "DD-r²SCAN": 8.98, "HISS": 8.55, "r²SCAN": 6.94}], "agreement": {"margin": 0.03, "all methods": {"on_each_member's_sign": {"agree": 10, "disagree": 0}, "on_each_pair's_order": {"agree": 43}}, "DD-r²SCAN against HSE06": {"on_each_member's_sign": {"agree": 10, "disagree": 0}, "on_each_pair's_order": {"agree": 43, "disagree": 0, "too_close_to_tell": 2}, "mean_difference": 0.654, "mean_absolute_difference_as_percent_of_the_mean_size": 13.1, "mean_absolute_difference_in_changes_between_members_as_percent_of_their_mean_size": 26.2}, "HISS against HSE06": {"on_each_member's_sign": {"agree": 10, "disagree": 0}, "on_each_pair's_order": {"agree": 44, "disagree": 0}, "mean_difference": 0.499, "mean_absolute_difference_as_percent_of_the_mean_size": 10.0, "mean_absolute_difference_in_changes_between_members_as_percent_of_their_mean_size": 9.6}, "r²SCAN against HSE06": {"on_each_member's_sign": {"agree": 10, "disagree": 0}, "on_each_pair's_order": {"agree": 43, "disagree": 0, "too_close_to_tell": 2}, "mean_difference": -0.526, "mean_absolute_difference_as_percent_of_the_mean_size": 10.5, "mean_absolute_difference_in_changes_between_members_as_percent_of_their_mean_size": 9.8}}}, {"quantity": "the mean of the two charges' relaxation energies, in eV", "methods_and_checks": ["DFT, in supercells of 120 to 224 sites, with the screened hybrid HSE06, r²SCAN with 1/ε∞ of exact exchange (DD-r²SCAN), the middle-range hybrid HISS and plain r²SCAN. Each has its own band edges and its own curves, along the line between the two charges' minima. A small v is a vacancy. These missed their lab check: 20 in HSE06, mostly in GaN, were too large by 0.17 eV on average (53% of their mean), as an offset and not a factor, though changes within a host were good to 28%."], "members": [{"member": "Cr_Ga in zinc-blende GaP", "DD-r²SCAN": 0.12, "r²SCAN": 0.11}, {"member": "Cr_Zr in monoclinic ZrO₂", "note": "Its own record has further notes. r²SCAN's rests on an extended curve.", "DD-r²SCAN": 1.72, "HISS": 1.84}, {"member": "Cr_Al in wurtzite AlN", "HSE06": 0.73, "DD-r²SCAN": 0.76, "HISS": 0.78, "r²SCAN": 0.71}, {"member": "Cr_Hf in Hf₀.₅Zr₀.₅O₂ in hafnia's polar orthorhombic form, with Hf and Zr in alternate (001) planes", "note": "r²SCAN's rests on an extended curve.", "HSE06": 1.43, "DD-r²SCAN": 1.47, "HISS": 1.59, "r²SCAN": 1.16}, {"member": "Cr_Hf in monoclinic HfO₂", "note": "Its own record has further notes. In r²SCAN the relaxation energy of Cr_Hf(-2) is from a calculated point that the curves leave out, where the carrier has partly spread.", "HSE06": 1.73, "DD-r²SCAN": 1.79, "HISS": 1.85, "r²SCAN": 1.49}, {"member": "Cr_Si in β-Si₃N₄", "HSE06": 0.76, "DD-r²SCAN": 0.81, "HISS": 0.85, "r²SCAN": 0.69}, {"member": "Cr_B in cubic BN", "note": "Its own record has further notes.", "HSE06": 0.42, "DD-r²SCAN": 0.44, "HISS": 0.47}, {"member": "Cr_Si in orthorhombic Si₂N₂O", "HSE06": 0.98, "DD-r²SCAN": 1.05, "HISS": 1.06, "r²SCAN": 0.93}, {"member": "Cr_Si in α-quartz SiO₂", "note": "Its own record has further notes. In r²SCAN the relaxation energy of Cr_Si(-2) is from a calculated point that the curves leave out, where the carrier has partly spread.", "HSE06": 1.47, "HISS": 1.56, "r²SCAN": 1.29}, {"member": "Cr_Al in α-Al₂O₃", "note": "HSE06's and r²SCAN's rest on an extended curve.", "HSE06": 1.83, "DD-r²SCAN": 1.84, "HISS": 1.88, "r²SCAN": 1.74}]}, {"quantity": "the classical barrier to capturing an electron, in eV, where the level is in the gap and the curves give one under 2.5", "methods_and_checks": ["DFT, in supercells of 120 to 224 sites, with the screened hybrid HSE06, r²SCAN with 1/ε∞ of exact exchange (DD-r²SCAN), the middle-range hybrid HISS and plain r²SCAN. Each has its own band edges and its own curves, along the line between the two charges' minima. A small v is a vacancy. These missed their lab check: half of 16 in HSE06 were 0.12 to 2.3 eV where the measured activation energy is under 0.09, so a high one doesn't show that the real capture is slow."], "members": [{"member": "Cr_Ga in zinc-blende GaP", "HSE06": 0.06, "HISS": 0.03, "r²SCAN": 0.04}, {"member": "Cr_Zr in monoclinic ZrO₂", "note": "Its own record has further notes. r²SCAN's rests on an extended curve.", "HSE06": 0.05, "DD-r²SCAN": 0.0, "HISS": 0.01}, {"member": "Cr_Al in wurtzite AlN", "HSE06": 0.01, "DD-r²SCAN": 0.02, "HISS": 0.01, "r²SCAN": 0.02}, {"member": "Cr_Hf in Hf₀.₅Zr₀.₅O₂ in hafnia's polar orthorhombic form, with Hf and Zr in alternate (001) planes", "note": "DD-r²SCAN's, HISS's and r²SCAN's rest on an extended curve.", "HSE06": 0.0, "DD-r²SCAN": 0.01, "HISS": 0.01, "r²SCAN": 0.03}, {"member": "Cr_Hf in monoclinic HfO₂", "note": "Its own record has further notes. DD-r²SCAN's and r²SCAN's rest on an extended curve.", "HSE06": 0.01, "DD-r²SCAN": 0.01, "HISS": 0.0}, {"member": "Cr_Si in β-Si₃N₄"}, {"member": "Cr_B in cubic BN", "note": "Its own record has further notes.", "HSE06": 0.06, "DD-r²SCAN": 0.0, "HISS": 0.02, "r²SCAN": 0.09}, {"member": "Cr_Si in orthorhombic Si₂N₂O", "r²SCAN": 0.0}, {"member": "Cr_Si in α-quartz SiO₂", "note": "Its own record has further notes.", "DD-r²SCAN": 0.0, "HISS": 0.03}, {"member": "Cr_Al in α-Al₂O₃", "note": "r²SCAN's rests on an extended curve.", "DD-r²SCAN": 0.07}]}, {"quantity": "the classical barrier to capturing a hole, in eV, where the level is in the gap and the curves give one under 2.5", "methods_and_checks": ["DFT, in supercells of 120 to 224 sites, with the screened hybrid HSE06, r²SCAN with 1/ε∞ of exact exchange (DD-r²SCAN), the middle-range hybrid HISS and plain r²SCAN. Each has its own band edges and its own curves, along the line between the two charges' minima. A small v is a vacancy. These missed their lab check: half of 16 in HSE06 were 0.12 to 2.3 eV where the measured activation energy is under 0.09, so a high one doesn't show that the real capture is slow."], "members": [{"member": "Cr_Ga in zinc-blende GaP", "note": "HSE06's is over 2.5."}, {"member": "Cr_Zr in monoclinic ZrO₂", "note": "Its own record has further notes. HSE06's and r²SCAN's rest on an extended curve."}, {"member": "Cr_Al in wurtzite AlN", "note": "HSE06's is over 2.5."}, {"member": "Cr_Hf in Hf₀.₅Zr₀.₅O₂ in hafnia's polar orthorhombic form, with Hf and Zr in alternate (001) planes"}, {"member": "Cr_Hf in monoclinic HfO₂", "note": "Its own record has further notes. HSE06's and r²SCAN's rest on an extended curve."}, {"member": "Cr_Si in β-Si₃N₄", "note": "HSE06's is over 2.5."}, {"member": "Cr_B in cubic BN", "note": "Its own record has further notes. HSE06's is over 2.5."}, {"member": "Cr_Si in orthorhombic Si₂N₂O", "note": "HSE06's is over 2.5."}, {"member": "Cr_Si in α-quartz SiO₂", "note": "Its own record has further notes. HSE06's is over 2.5."}, {"member": "Cr_Al in α-Al₂O₃", "note": "HSE06's is over 2.5."}]}]}